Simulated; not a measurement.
{"formula": "Pb2ZrTiO6", "space_group": "P4mm", "property": "dielectric response", "method": {"name": "r²SCAN perturbation theory, at 0 K", "program": "dft", "known_error": "In our tests of r²SCAN on salts of Pb or Bi, without spin–orbit coupling, the static permittivity was typically 17% from the measured one and up to 68% (12 crystals), and no electronic permittivity under 10 was compared with a measurement."}, "notes": ["r²SCAN can greatly overstate the polar distortion of a salt of Pb or Bi, and the frequencies and the static permittivity may then be well off.", "The indices and the reflectance, at normal incidence, hold well below the gap and above the vibrations, and the polarisability is by Clausius and Mossotti's relation. A single permittivity is a mean over directions, and the single index and the reflectance follow from the mean electronic permittivity. The principal indices are listed lowest first, and the birefringence is their spread.", "Tensors have x along a and y in the plane of a and b, and a Born tensor is that of the atom at its site's listed position, with a row for each direction of the field. An element's sites are numbered in the structure's order.", "The listed frequencies are harmonic, at Γ and transverse, with each degenerate set given once. Stability away from Γ wasn't calculated.", "The static permittivity is for a cell that keeps its shape, so it leaves out any part from a piezoelectric strain.", "The remaining notes are on the crystal's structure and ground state.", "The gap in r²SCAN is typically 20 to 30% too narrow, by our tests.", "With spin–orbit coupling a gap in r²SCAN is usually too narrow, so it needn't be nearer the real one than the gap without."], "values": {"static_permittivity": 112, "electronic_permittivity": 5.77, "ionic_permittivity": 106, "refractive_index": 2.4, "principal_refractive_indices": [2.358, 2.425, 2.425], "birefringence": 0.067, "reflectance_below_the_gap": 0.17, "electronic_polarisability_Å3_per_formula_unit": 20.2, "static_permittivity_tensor": [[158, 0, 0], [0, 158, 0], [0, 0, 20.0]], "electronic_permittivity_tensor": [[5.88, 0, 0], [0, 5.88, 0], [0, 0, 5.56]], "born_charges_e": [{"site": "Pb", "mean": 3.53, "tensor": [[3.76, 0, 0], [0, 3.78, 0], [0, 0, 3.04]]}, {"site": "Zr", "mean": 5.77, "tensor": [[5.76, 0, 0], [0, 5.76, 0], [0, 0, 5.77]]}, {"site": "Ti", "mean": 5.21, "tensor": [[5.37, 0, 0], [0, 5.37, 0], [0, 0, 4.9]]}, {"site": "O1", "mean": -3.04, "tensor": [[-2.4, 0, 0], [0, -2.4, 0], [0, 0, -4.32]]}, {"site": "O2", "mean": -2.62, "tensor": [[-1.86, 0, 0], [0, -1.86, 0], [0, 0, -4.13]]}, {"site": "O3", "mean": -3.09, "tensor": [[-3.6, -0.93, -0.08], [-0.93, -3.6, -0.08], [-0.08, -0.08, -2.08]]}], "infrared_active_frequencies_cm-1": [44, 52, 153, 193, 194, 221, 248, 292, 355, 375, 521, 535, 712, 769], "permittivity_that_each_adds": [0.79, 87.1, 1.31, 0.1, 1.41, 11.7, 0.28, 0.0, 1.53, 0.34, 1.28, 0.26, 0.29, 0.02], "other_optical_frequencies_cm-1": [79, 84, 279, 449, 505], "highest_polar_longitudinal_frequency_cm-1": 809}, "measured": ["Measured on PbZr0.5Ti0.5O3 (perovskite, P4mm): electronic permittivity 5.64 (film, spectroscopic ellipsometry).", "Measured on PbZr0.5Ti0.5O3 (alloy, P4mm): refractive index 2.54 (film, ellipsometry at 633 nm).", "Measured on PbZr0.5Ti0.5O3 (tetragonal perovskite, mainly c-axis oriented, slight rhombohedral content, P4mm): static permittivity 250 (film, along c, 300 K, LCR meter)."], "structure": {"cell": {"a": 5.646, "c": 4.325}, "sites": [["Pb", "2c", 0.5, 0, 0], ["Zr", "1a", 0, 0, 0.4383], ["Ti", "1b", 0.5, 0.5, 0.4484], ["O", "1a", 0, 0, 0.8945], ["O", "1b", 0.5, 0.5, 0.8512], ["O", "4d", 0.2583, 0.2583, 0.3533]], "relaxed_in": "r²SCAN", "starting_structure": "a calculated one from the Materials Project"}, "ground_state": {"method": "r²SCAN", "program": "dft", "energy_above_hull_meV_per_atom": 21, "magnetic_order": "none"}, "notes_on_the_results": {"notes": ["Of the 106 that the ions add to the mean permittivity, 87.1 comes from the vibration at 52 cm⁻¹ (kinetic energy 47% O, 34% Pb and 13% Zr) and 11.7 from that at 221 cm⁻¹ (44% Zr, 42% O and 11% Ti). The lowest vibration that adds 0.1 or more is at 44 cm⁻¹ (93% Pb), and adds 0.79. The polar vibrations' mean frequency, weighted by what each adds and taken over inverse squares, is 57 cm⁻¹.", "The lowest optical vibration's kinetic energy is 93% Pb, and the highest one's 99% O.", "The remaining notes are on the crystal's structure and ground state.", "The crystal's relaxation began in space group P1 with 10 atoms in the primitive cell, and ended within 0.03 Å of the higher symmetry of space group P4mm."]}, "run_times": {"this_property": ["r²SCAN DFPT Γ-point phonons, permittivity and Born charges with their ground state (10 atoms, 64 k-points, further k-points of its own for the field's response): 40 s on 16 vCPUs (AMD EPYC).", "r²SCAN DFPT Γ-point phonons with their ground state (10 atoms, 250 k-points): 55 s on 16 vCPUs (AMD EPYC).", "Together these used 25 vCPU-minutes."]}}